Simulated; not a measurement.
{"formula": "MnPd15Au4", "space_group": "P4/mmm", "property": "magnetocrystalline anisotropy and orbital moments", "method": {"name": "r²SCAN with spin–orbit coupling, in the projected form, by second variation, summed by tetrahedra", "program": "dft", "known_error": "On 20 ferromagnetic metals in our tests, given their measured structures and orders, it had the measured easy direction for 16 and the anisotropy constant within a factor of two for 10, but another order can reverse its sign. r²SCAN has no unique form for spins that can tilt. On 60 random magnets with small cells, in the DFT code but with smearing, older PAW data and coarser k-meshes, the spin–orbit part in its multicollinear form, which we trust less, differed from the projected form's by a median of 21%, and had the other sign for 6. In the projected form, second variation came within 10% of self-consistent runs for 56 of the 58 of those that had both."}, "notes": ["With so heavy an element, second variation can be a third off a self-consistent result.", "The anisotropy is for 0 K, and includes the dipolar energy. We haven't tested the orbital moments against measurements.", "An element's sites are numbered as they come in the structure.", "The remaining notes are on the crystal's structure and ground state.", "r²SCAN can give a metal moments that are too large, or that the real one lacks, and can choose the wrong order."], "caution": "Some of these results are doubtful; see the notes after them.", "structure": {"cell": {"a": 3.944, "c": 19.822}, "sites": [["Mn", "1a", 0, 0, 0], ["Pd", "1c", 0.5, 0.5, 0], ["Pd", "2e", 0, 0.5, 0.5], ["Pd", "2h", 0.5, 0.5, 0.1969], ["Pd", "2h", 0.5, 0.5, 0.3997], ["Pd", "4i", 0, 0.5, 0.096], ["Pd", "4i", 0, 0.5, 0.2985], ["Au", "2g", 0, 0, 0.1978], ["Au", "2g", 0, 0, 0.399]], "relaxed_in": "r²SCAN", "starting_structure": "a calculated one from the Alexandria database"}, "values": {"anisotropy_constant_MJ_per_m3": 0.19, "anisotropy_energy_meV_per_magnetic_atom": 0.36, "easy_axis": "c", "direction_is_clear_of_the_k_point_error": false, "spin_magnetisation_T": 0.29, "orbital_moments_μB": {"spins along c": {"Mn": 0.014, "Pd1": 0.022, "Pd2": 0.026, "Pd3": 0.021, "Pd4": 0.024, "Pd5": 0.026, "Pd6": 0.021, "Au1": 0.017}, "spins along a": {"Mn": 0.015, "Pd1": 0.026, "Pd2": 0.025, "Pd3": 0.025, "Pd4": 0.027, "Pd5": 0.024, "Pd6": 0.022, "Au1": 0.011}}}, "ground_state": {"method": "r²SCAN", "program": "dft", "energy_above_hull_meV_per_atom": 0, "magnetic_order": "ferromagnetic"}, "notes_on_the_results": {"notes": ["Spin–orbit coupling is added to the collinear state by second variation. In r²SCAN the spin moments within atomic spheres are Mn 4.18, Pd1 0.34, Pd2 0.22, Pd3 0.22, Pd4 0.22, Pd5 0.29, Pd6 0.19 μB. The magnetic atoms are taken to be those of Mn.", "The easy axis comes out as c. Spins at right angles to it, along a, cost 0.365 meV per magnetic atom more, so K = 0.189 MJ/m³, to within about 0.109 from the k-points and how they are summed. K is too near its error, so which direction is easier isn't settled.", "In meV per magnetic atom, the energy along a less that along c is made of +0.360 from spin–orbit coupling in second variation with smearing, +0.103 from removing the smearing and −0.099 from the dipolar fields between the atoms (without a sample's shape). Half the change in each element's spin–orbit energy is Mn −0.045, Pd +0.130, Au +0.158. That splits what two elements cause together equally between them, and would add up to the first part if second order were exact.", "Orbital moments are means over a site's atoms, projected on orthogonalised (Löwdin) atomic orbitals, in second variation, and positive where parallel to the atom's spin.", "The anisotropy field 2|K|/M would be 1.63 T and the hardness 1.67, but no field, magnetic hardness or energy product is given as a value, since K's sign isn't settled.", "The dipolar part is summed over the spin density of the run without spin–orbit coupling. It leaves out each atom's field on itself, taking an atom to be all the points that lie nearest to it.", "In its projected form, r²SCAN sees the spin density only along the direction that is being tested, so a tilt of the spins away from that direction has no exchange field.", "The finest k-mesh has 1,296 points. The directions' energies are summed on it by tetrahedra, which have no smearing but converge more slowly with the k-mesh. The density, the spin and orbital moments and the elements' shares have a Gaussian smearing of 0.1 eV. The PAW data and the cutoff, of 528 eV, are the defaults of the DFT code."]}, "run_times": {"this_property": ["r²SCAN single point (20 atoms, 162 k-points, spin-polarised): 57 s on 8 vCPUs (Intel Xeon).", "NumPy and SciPy, dipolar sum over the spin density: 12 s on 8 vCPUs (Intel Xeon).", "r²SCAN single point with force-theorem magnetic anisotropy, continued from the converged state, 2 runs (20 atoms, 162 k-points, spin-polarised): 2.1 min and 6.3 min (1,296-point k-mesh for the non-self-consistent bands) on 8 vCPUs (Intel Xeon).", "Together these used 77 vCPU-minutes."]}}